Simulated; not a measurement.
{"formula": "C4H7ON", "space_group": "P-1", "property": "band gap", "method": {"name": "HSE06, without phonons or spin–orbit coupling, but for the values that name the coupling", "program": "dft", "known_error": "In our tests on crystals of molecules or rare-gas atoms, HSE06's gap was 2 to 4.6 eV narrower than our G₀W₀'s and 3.8 narrower than one measured band gap, though 0.3 above one edge of absorption."}, "notes": ["Coordinates of k are in the reciprocal axes of the conventional cell."], "values": {"band_gap_eV": 6.4, "gap_type": "indirect", "valence_top_at": "zone-boundary point k = (0, 0, 0.5)", "conduction_bottom_at": "zone-boundary point k = (0.5, 0, 0)", "least_direct_gap_eV": 6.44, "least_direct_gap_at": "zone-boundary point k = (0.5, 0, 0)", "band_gap_with_spin_orbit_eV": 6.4}, "structure": {"cell": {"a": 4.809, "b": 6.303, "c": 7.271, "alpha": 84.56, "beta": 74.54, "gamma": 71.43}, "sites": [["C", "2i", 0.1359, 0.1268, 0.3003], ["C", "2i", 0.1149, 0.4866, 0.695], ["C", "2i", 0.1994, 0.4842, 0.1775], ["C", "2i", 0.3293, 0.2327, 0.1379], ["H", "2i", 0.0887, -0.0155, 0.2544], ["H", "2i", 0.187, 0.5892, 0.0499], ["H", "2i", 0.245, 0.0723, 0.4179], ["H", "2i", 0.3045, 0.1986, -0.0003], ["H", "2i", 0.3261, 0.5441, 0.2547], ["H", "2i", 0.3304, 0.7053, 0.5379], ["H", "2i", 0.4316, 0.8352, 0.8635], ["O", "2i", 0.3139, 0.3052, 0.6493], ["N", "2i", 0.1426, 0.6893, 0.6387]], "relaxed_in": "r²SCAN+rVV10", "starting_structure": "a measured one from the Crystallography Open Database"}, "ground_state": {"method": "r²SCAN+rVV10", "program": "dft", "energy_above_hull_meV_per_atom": 101, "band_gap_eV": 5.24, "magnetic_order": "none"}, "notes_on_the_results": {"notes": ["Spin–orbit coupling doesn't change the gap in r²SCAN on this structure, and so is taken not to change HSE06's.", "The remaining notes are on the crystal's structure and ground state.", "Its volume ends 7% smaller and its cell's c ends 6% shorter than in the measured structure from which it began. The calculation leaves out thermal and zero-point expansion."]}, "run_times": {"this_property": ["HSE06 single point with band energies (26 atoms, 32 k-points, bands at 4 k-points): 10 s on 16 vCPUs (AMD EPYC).", "r²SCAN single point, 2 runs (26 atoms): 5 s (60 k-points) and 7 s (196 k-points) on 16 vCPUs (AMD EPYC).", "r²SCAN single point with band energies, 3 runs (26 atoms, 60 k-points): from 5 s (bands at 61 k-points) to 7 s (bands at 15 k-points) on 16 vCPUs (AMD EPYC), summing to 18 s.", "r²SCAN+SOC single point with band energies (26 atoms, 60 k-points, with a search for the band edges over many further k-points): 10 s on 16 vCPUs (AMD EPYC).", "Together these used 13 vCPU-minutes.", "Of these, the runs added for a study of the band edges with spin–orbit coupling (methods run: r²SCAN, r²SCAN+SOC) used 11 vCPU-minutes.", "A calculation may also rest on runs that weren't added for it."]}}